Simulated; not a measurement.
{"formula": "Rh2CuSn", "space_group": "Fm-3m", "property": "relaxed structure and ground state", "method": {"name": "AM05", "program": "VASP 6.6.1", "in_general": "The crystal is relaxed with density functional theory in VASP, a plane-wave PAW code, using AM05, a GGA functional, with spin. DFT starts from a learned potential's guess (PET-MAD or PET-OMat) where that lies near the starting structure, and from the starting structure too where the guess goes far. A few collinear magnetic orders are tried wherever a moment survives, and the relaxation keeps the starting symmetry unless such an order lowers it. All this is at 0 K, for perfectly ordered crystals, without zero-point energy, spin–orbit coupling, a Hubbard U or long-range dispersion forces. VASP gives the energies, forces and stresses, and our own optimiser moves the atoms and the cell, with the stress corrected for the finite cutoff."}, "structure": {"cell": {"a": 6.118}, "sites": [["Rh", "8c", 0.25, 0.25, 0.25], ["Cu", "4a", 0, 0, 0], ["Sn", "4b", 0.5, 0.5, 0.5]], "relaxed_in": "AM05", "starting_structure": "a measured one from the Crystallography Open Database", "before_relaxation": {"space_group": "Fm-3m", "cell": {"a": 6.146}, "sites": [["Rh", "8c", 0.25, 0.25, 0.25], ["Cu", "4a", 0, 0, 0], ["Sn", "4b", 0.5, 0.5, 0.5]]}}, "values": {"volume_Å3_per_atom": 14.31, "density_g_per_cm3": 11.26, "formation_energy_eV_per_atom": -0.362, "band_gap_eV": 0.0, "magnetic_order": "none"}, "measured": ["Measured at an unlisted temperature: a = 6.146 Å (Suits, Solid State Communications 18, 423, 1976; COD 1525353). The relaxed volume is 1.4% smaller."], "notes_on_the_results": {"notes": ["Relaxed Rh₂CuSn: space group Fm-3m, 4 atoms in the primitive cell, 14.31 Å³ per atom, 11.26 g/cm³", "Neighbours: Rh has 4 Sn at 2.65 Å, 4 Cu at 2.65 Å and 6 Rh at 3.06 Å. Cu has 8 Rh at 2.65 Å and 6 Sn at 3.06 Å. Sn has 8 Rh at 2.65 Å and 6 Cu at 3.06 Å.", "Formation energy: −0.362 eV per atom, from fcc Rh (space group Fm-3m), fcc Cu (space group Fm-3m) and grey Sn (space group Fd-3m).", "Magnetism: no moments. No lower state came from starting with parallel spins.", "Band gap (AM05): none, so it is a metal. The density of states at the Fermi level, averaged over about 0.1 eV, is 0.40 per eV per atom."]}, "run_times": {"this_calculation": ["VASP, AM05 single point, 3 runs (4 atoms, light settings): from 11 s (432 k-points) to 22 s (432 k-points, spin-polarised) on 16 vCPUs, summing to 46 s.", "The learned potential PET-OMat, finite-difference Hessian to precondition DFT's relaxation, 2 runs (4 atoms): 8 to 10 s each on 4 vCPUs (Intel Xeon).", "VASP, AM05 relaxation, 2 runs (4 atoms): 24 s (7×7×7 k-mesh, 2 steps) and 60 s (12×12×12 k-mesh, 3 steps) on 16 vCPUs (Intel Xeon).", "VASP, AM05 single point with band energies (4 atoms, 9×9×9 k-mesh, bands at 72 k-points): 23 s on 16 vCPUs (Intel Xeon).", "Together these used 42 vCPU-minutes."]}}